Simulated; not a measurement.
{"formula": "BaMg3Au", "space_group": "P2_1/m", "property": "electric field gradients and quadrupole couplings", "method": {"name": "r²SCAN", "program": "dft", "known_error": "These runs use's own PAW data, which differ from the ground state's."}, "notes": ["The gradients are for atoms at rest. Vzz is the tensor's principal value of largest size. A coupling is the size of eQVzz/h, for the isotope's tabulated quadrupole moment Q (Stone, IAEA, INDC(NDS)-0833, 2021). A site's number counts its element's sites in the structure's order.", "Spin–orbit coupling is left out, which can move the gradients at and beside Au. In our tests it moved some heavy elements' by next to nothing, and Bi's in Bi₂Se₃ by over half."], "caution": "Some of these results are doubtful; see the notes after them.", "structure": {"cell": {"a": 6.091, "b": 6.369, "c": 7.637, "beta": 113.14}, "sites": [["Ba", "2e", 0.2006, 0.25, 0.1416], ["Mg", "2e", 0.6722, 0.25, 0.6191], ["Mg", "4f", 0.2361, 0.0085, 0.697], ["Au", "2e", 0.6176, 0.25, 0.9652]], "relaxed_in": "r²SCAN", "starting_structure": "a calculated one from the Alexandria database"}, "values": {"sites": {"Ba": {"Vzz_1e21_V_per_m2": -4.96, "asymmetry": 0.07, "isotope": "137Ba", "quadrupole_coupling_size_MHz": 28.3, "highest_NQR_line_MHz": 14.2}, "Mg1": {"Vzz_1e21_V_per_m2": -1.31, "asymmetry": 0.18, "isotope": "25Mg", "quadrupole_coupling_size_MHz": 6.29, "highest_NQR_line_MHz": 1.88}, "Mg2": {"Vzz_1e21_V_per_m2": 0.82, "asymmetry": 0.34, "isotope": "25Mg", "quadrupole_coupling_size_MHz": 3.93, "highest_NQR_line_MHz": 1.15}, "Au": {"Vzz_1e21_V_per_m2": 21.6, "asymmetry": 0.94, "Vzz_axis": "along a", "isotope": "197Au", "quadrupole_coupling_size_MHz": 285, "highest_NQR_line_MHz": 162}}}, "ground_state": {"method": "r²SCAN", "program": "dft", "energy_above_hull_meV_per_atom": 77, "magnetic_order": "none"}, "notes_on_the_results": {"notes": ["By Löwdin's projections in the DFT code, Au's d orbitals hold 9.77 electrons, and dxy + dx²−y² − (dxz + dyz)/2 − dz² is +0.01, with z along the axis of Vzz. These counts move charge from anions to cations, so they compare only between sites with like neighbours, and to about 0.03 electron. A positive imbalance makes Vzz more positive, but uneven p orbitals, which aren't counted, often outweigh it.", "The gradient at Au is less sure than the known error says. Those of linear gold(I) were 11 to 38% too small, and those of square-planar gold(III) up to 1.9 mm/s off, most of all where the measured one is near zero.", "At Ba, Mg1 and Mg2, a coarser mesh of k-points may change the gradient by up to a quarter, or by 0.04 × 10²¹ V/m² where it is small.", "Where the asymmetry is near 1, Vzz's sign and axis say little."]}, "run_times": {"this_property": ["r²SCAN single point with electric field gradients (10 atoms, 1,540 k-points): 1.9 min on 16 vCPUs (Intel Xeon).", "r²SCAN single point with electric field gradients on a coarser k-mesh as a check (10 atoms, 700 k-points): 57 s on 4 vCPUs (Intel Xeon).", "r²SCAN single point (10 atoms, 336 k-points): 18 s on 16 vCPUs (AMD EPYC).", "Together these used 39 vCPU-minutes."]}}